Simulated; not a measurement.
{"formula": "Mg5Pd3Zn", "space_group": "P6_3/mcm", "property": "optical response and colour of a metal", "method": {"name": "r²SCAN", "program": "dft", "known_error": "In our tests on 21 metals, its reflectance near 633 nm missed the measured one by 4 percentage points in the median, but by 19 to 28 in copper, TiN and AuAl₂, and in an earlier test by 38 in VN."}, "notes": ["The spectrum is that of independent particles, without local fields or spin–orbit coupling. The free electrons' damping isn't calculated, but taken as 0.1 eV. The transitions between bands are smeared by 0.1 eV, and their lifetimes, which would smooth peaks and dips, are left out.", "A reflectance is a flat surface's at normal incidence, and the colour is that of its mirror reflection in daylight. They and ε are means over polarisations. The film is free-standing and has that mean ε, and the sunlight is AM1.5G. The sphere is far smaller than the wavelength, and a value for a range is a mean over photon energy.", "The lowest plasmon is taken as the first energy at which ε₁ rises through zero with an ε₂ under 2, or under 5 if that zero is sharp. The strongest peak of energy loss can lie far higher. Over 8 eV ε₁ often grazes zero, so the plasmon can be many eV wide, and another zero could have counted. Its energy hasn't been tested against measurement."], "structure": {"cell": {"a": 7.947, "c": 5.525}, "sites": [["Mg", "4d", "1/3", "2/3", 0], ["Mg", "6g", 0.3044, 0, 0.25], ["Pd", "6g", 0.6379, 0, 0.25], ["Zn", "2b", 0, 0, 0]], "relaxed_in": "r²SCAN", "starting_structure": "a calculated one from the Alexandria database"}, "values": {"unscreened_plasma_energy_of_free_electrons_eV": 5.77, "least_unscreened_plasma_energy_over_polarisations_eV": 5.57, "polarisation_of_plasmon_and_onset": "none, as they are those of the mean ε", "lowest_plasmon_eV": 11.24, "interband_onset_eV": null, "reflectance_percent": {"450 nm": 67, "550 nm": 74, "633 nm": 79, "650 nm": 79}, "permittivity_at_633_nm": {"ε1": -16, "ε2": 10}, "interband_ε2": {"0.5 eV": 136, "0.75 eV": 59, "1 eV": 27, "1.25 eV": 19, "1.5 eV": 15, "2 eV": 9.3, "3 eV": 5.9, "5 eV": 3.9}, "plasmonic_quality_−ε1/ε2_at_633_nm": 1.6, "colour_CIELAB": {"L*": 89, "a*": 1, "b*": 6, "C*": 6}, "sunlight_absorbed_by_an_opaque_piece_percent": 21, "daylight_through_a_10_nm_film_percent": 35, "width_of_hyperbolic_range_eV": 0.0, "absorption_of_a_small_sphere_in_water_um2_per_um3": {"400 to 700 nm": 22, "700 to 1350 nm": 2.5}, "mean_interband_ε2_from_800_to_2500_nm": 41}, "ground_state": {"method": "r²SCAN", "program": "dft", "energy_above_hull_meV_per_atom": 76, "magnetic_order": "none"}, "notes_on_the_results": {"notes": ["The free electrons' plasma energy is 5.77 eV (5.6 across c and 6.1 along c). With the transitions between bands, the lowest plasmon lies at 11.24 eV, where the mean ε₁ rises through zero and ε₂, with the free electrons' part, is 1.3. By axis, the lowest plasmons are: none under 8 eV across c and 7.81 eV along c.", "The mean ε₂ of the transitions between bands is already over 1 at 0.3 eV, the lowest energy that is looked at, so no onset is given. A clear window, in which it stays under 1 just above the plasmon, is looked for only where the plasmon lies under 5 eV.", "At 633 nm, depending on the polarisation, it reflects 76% across c and 84% along c, a contrast of 9 points by the unrounded values.", "The absorption of a small sphere of it in water has no strong, clear peak between 0.5 and 5 eV, but rises to 130 μm² per μm³ by 5 eV. The sphere's plasmon needs ε₁ near −3.5 and a small ε₂.", "From 7.82 eV to 8 eV, the highest that is looked at, ε₁ is negative for one polarisation and positive for another. But to count as hyperbolic it has to be larger in size than ε₂ in both, and no such range is 0.05 eV wide. Within that stretch it comes nearest at 7.99 eV, where ε is −0.33 + 2.0i across c and 0.07 + 1.9i along c."]}, "run_times": {"this_property": ["r²SCAN single point with independent-particle optics (18 atoms, 288 k-points, 238 bands, k·p interpolation between the k-points): 6.2 min on 4 vCPUs (Intel Xeon)."]}}